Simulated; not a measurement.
{"formula": "NaNdTiO4", "space_group": "P4/nmm", "property": "point defect", "of": {"defect": "Nd vacancy"}, "method": {"name": "HSE06 supercell at one k-point, with the atoms held where r²SCAN left them after a search in PBEsol, and corrected for its size", "program": "VASP 6.6.1, with our DFT code for the band gap and the permittivities, and pydefect 0.10.1 for the correction"}, "notes": ["Charges from +3 to −3 were calculated, in a supercell of 112 atoms whose images lie 10.5 Å apart. There, at one mean-value k-point, away from Γ, VASP relaxed 50 defect structures with PBEsol, and then, with r²SCAN, the best at each charge that the defect held. A relaxation stops, often at its first step in the second functional, once it is predicted to gain under 4 meV more in the first or 8 meV in the second, and that gain is counted. One that runs out of steps may have up to 50 meV left. The size correction (after Kumagai and Oba) uses a static permittivity of 11 to 29 by axis.", "The remaining notes are on the crystal's structure and ground state.", "Nd is calculated as trivalent, with its 4f electrons held in the core, so their moment and levels are left out. Its PAW file is pslibrary's, regenerated with an added f projector that was set by agreement with VASP.", "The gap in r²SCAN is usually too narrow, but the 4f levels that are left out, above all Pr's and Tb's, can really lie inside a wide gap, and make the real one narrower still."], "caution": "Some of these results are doubtful; see the notes after them.", "values": {"stable_charges": null, "transition_levels": null}, "structure": {"origin_choice": 2, "cell": {"a": 3.722, "c": 13.024}, "sites": [["Na", "2c", 0.25, 0.25, 0.0825], ["Nd", "2c", 0.25, 0.25, 0.3912], ["Ti", "2c", 0.25, 0.25, 0.773], ["O", "2c", 0.25, 0.25, 0.5704], ["O", "2c", 0.25, 0.25, 0.9071], ["O", "4f", 0.75, 0.25, 0.2645]], "relaxed_in": "r²SCAN", "starting_structure": "a calculated one from the Materials Project"}, "ground_state": {"method": "r²SCAN", "program": "our DFT code", "energy_above_hull_meV_per_atom": 0, "magnetic_order_without_4f_moments": "none"}, "notes_on_the_results": {"notes": ["The perfect crystal gains by a distortion that a defect or a carrier set off in another calculation, so it is probably unstable at 0 K, and these numbers are for the undistorted form.", "VASP then ran HSE06 on seven of the defect's structures and on the perfect cell, with the atoms held. Those are the states that were stable in r²SCAN or might become so, and the hybrid hasn't tested any other charge. The valence-band top is the perfect cell's highest level, moved by r²SCAN's step from its k-point to the true top, and the gap of 4.3 eV is HSE06's by our DFT code. The 4f electrons of Nd are held in the core, so any band edge, level or trapping that they would bring is left out.", "Its levels in HSE06 aren't settled, since not every run finished soundly.", "Counting from the valence-band top, the study from r²SCAN's energies, in the same gap, has (+3/+2) at 0.13 eV; (+2/+1) at 0.52 eV; (+1/0) at 0.55 eV; (0/−3) at 1.30 eV. Not all of that study's levels are settled.", "These further numbers aren't settled. By HSE06's own states, at +2, 0, −1, −2 and −3, (+2/0) lies 0.58 eV above the valence-band top, and (0/−3) lies 1.54 eV above the valence-band top."], "on_the_method": {"known_error": "This sort of defect wasn't checked systematically, but donors' levels deeper than 0.1 eV were 0.3 eV from measured ones on average, and anion vacancies' 0.5 eV."}}, "run_times": {"this_property": ["Our DFT code, r²SCAN single point (14 atoms, 50 k-points): 7 s on 4 vCPUs (AMD EPYC).", "Our DFT code, HSE06 single point with band energies (14 atoms, 36 k-points, bands at 1 k-point): 48 s on 16 vCPUs (AMD EPYC).", "Our DFT code, r²SCAN single point with band energies (14 atoms, 128 k-points, bands at 4 k-points): 8 s on 4 vCPUs (AMD EPYC).", "Our DFT code, r²SCAN DFPT Γ-point phonons, permittivity and Born charges with their ground state (14 atoms, 50 k-points, 144-point k-mesh for the field's response in a reduced basis, 288-point k-mesh for the sum of the electric susceptibility): 3.0 min on 16 vCPUs (AMD EPYC).", "pydefect, finite-size charge corrections, 64 runs: 2 to 14 s each on 4 vCPUs, summing to 3.5 min.", "Its runs, timed or not, include those on the perfect crystal, and the semilocal search for the defect's structures."]}}